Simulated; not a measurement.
{"formula": "KTl3Sb2Se6", "space_group": "C2/m", "property": "Bader charges", "method": {"name": "r²SCAN+rVV10, with Bader's analysis of the density", "program": "our DFT code", "known_error": "In our tests on over 100 crystals, our DFT code's and VASP's mean charges of an element differed by 0.01 e in the median, and by about 0.3 e at most, in perchlorates, where our DFT code's match a calculation with all the electrons."}, "notes": ["Sites are numbered by element in the order of the structure's list, and are given only where an element's atoms differ by 0.05 e or more.", "A Bader charge is not an oxidation state: in a salt it's usually smaller, and in an alloy it also counts how the atoms share the space.", "Our own script averages the atoms' charges, and gives any maximum of the density on a bond between two like atoms of a non-metal or metalloid to those atoms.", "The values leave out spin–orbit coupling."], "caution": "The crystal's structure or ground state is in some doubt; see the notes after the results.", "values": {"mean_charges_e": {"K": 0.8, "Tl": 0.61, "Sb": 1.01, "Se": -0.77}, "charges_of_unlike_sites_e": {"Tl1": 0.82, "Tl2": 0.51, "Se1": -0.71, "Se2": -0.82, "Se3": -0.79}, "mean_basin_volumes_Å3": {"K": 20.8, "Tl": 27.9, "Sb": 23.4, "Se": 31.5}}, "structure": {"cell": {"a": 18.312, "b": 4.188, "c": 8.97, "beta": 98.57}, "sites": [["K", "2a", 0, 0, 0], ["Tl", "2c", 0, 0, 0.5], ["Tl", "4i", 0.3427, 0, 0.1563], ["Sb", "4i", 0.3315, 0, 0.6555], ["Se", "4i", 0.1516, 0, 0.5763], ["Se", "4i", 0.177, 0, 0.1393], ["Se", "4i", 0.4763, 0, 0.718]], "relaxed_in": "r²SCAN+rVV10", "starting_structure": "a calculated one from the Alexandria database"}, "ground_state": {"method": "r²SCAN+rVV10", "program": "our DFT code", "energy_above_hull_meV_per_atom": 24, "magnetic_order": "none"}, "notes_on_the_results": {"notes": ["The remaining notes are on the crystal's structure and ground state.", "In r²SCAN+rVV10, a gap as narrow as this crystal's is often half the real one, or less."]}, "run_times": {"this_property": ["Our DFT code, r²SCAN+rVV10 single point with Bader charges (12 atoms, 120 k-points): 21 s on 16 vCPUs (Intel Xeon)."]}}